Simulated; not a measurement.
{"fragment": "SiO", "formula": "SiO", "face": "tetragonal MoSi₂(112)", "about": "Part of a network of reactions for the thermal atomic layer deposition of MoSi2 on itself. The slab was cut from the crystal at rev-vdW-DF2's lattice (a = 3.215, c = 7.867 Å), and is 8.3 Å thick, with its lowest 57% of atoms held and Si outermost. In rev-vdW-DF2 it had the lowest surface energy of 19 endings of 9 low-index faces that aren't polar, each in its smallest cell, at chemical potentials midway between those of the film's equilibria with its two neighbouring solids. In rev-vdW-DF2's tests of this slab with Cl, CO and an adatom, a finer k-mesh than the energies' moved an energy of adsorption by up to 0.02 eV (1.8%), a wider cell (where the site was the same) by 0.03 eV (2.3%), and more held layers by 0.09 eV (7.4%), where the percentages are of those energies' mean size. Its outer atoms shift off their symmetric places, in patterns that lie within 0.02 eV a cell of one another. The film is taken to be this form of the crystal, though it may grow in another, or be amorphous.", "method": "Plane-wave PAW DFT. rev-vdW-DF2 made the structures and vibrations, from starts that learned potentials proposed, and r²SCAN+rVV10, optB88-vdW and RPBE are single points on those structures. optB88-vdW is close kin to rev-vdW-DF2, so their agreement shows little, and RPBE has no dispersion, so it binds large fragments too weakly. A star marks what is adsorbed. Each fragment is alone in its cell on a clean face, where a film that grows is crowded and rough. Energies are electronic, with no zero-point energy unless they say so. The slab is Mo24Si60, with its lowest 48 atoms held, in a cell of 1.24 nm² by 22.5 Å, with a dipole correction. Its k-mesh is 2×2 shifted for structures and 3×3 for energies, which are extrapolated from a Gaussian smearing of 0.2 eV. Each energy had a search for lower electronic states. rev-vdW-DF2's also tested for a magnet, and the other methods have spin only where it found one. Free molecules and solids were relaxed in rev-vdW-DF2 too, in cells and meshes of their own, and each method has one cutoff for them and the slab. Atoms count as bonded within 1.22 times the sum of their covalent radii plus 0.1 Å, and hollows of different stacking aren't told apart. Wavenumbers are with the slab held still, so by the reduced mass the stretch of a bond to one of its atoms is too low, by up to about half where that atom is much the lighter.", "search": "The learned potential PET-MAD relaxed 40 starts, which were made by docking it at random sites. It then tried 16 changes to the lowest. Another learned potential relaxed 48 more starts. DFT relaxed 5 of the proposed structures.", "known_errors": ["Against 9 binding energies of H, O and small molecules on Ru, Rh and Ir, derived from measurements, the mean absolute error was 0.33 eV (29% of the mean size) in rev-vdW-DF2, 0.49 (43%) in r²SCAN+rVV10, 0.33 (29%) in optB88-vdW and 0.29 (25%) in RPBE. In rev-vdW-DF2, all of them were too strong. RPBE's error is mostly that of NH₃ and two alkanes, which it binds too weakly or not at all. In rev-vdW-DF2, 7 differences between them of over 0.2 eV (0.61 on average) were 25% off, and 100% had the right sign. So rev-vdW-DF2 missed our pass mark (0.2 eV and 25%, with differences under 50% off and 85% right in sign). Trends between faces are barely tested. No measured case had a halogen, a precursor or a large ligand, or was on Mo or a compound.", "No measured case had B, Si, P, a bare cluster or a C–C scission, and the error in an energy of formation grows with each atom.", "A random 75 early fragments were searched again, about three times as hard and from another seed. In rev-vdW-DF2 that found a state over 0.1 eV lower (3% of a mean formation energy) in 6 of them, by at most 0.8 eV. The larger ones among them had had about 50 to 65 starts on PET-MAD, where later ones have 112."], "first_starts_that_became_something_else_on_PET-MAD": {"O* + Si*": 1}, "adsorption_energy_eV": {"reaction": "SiO(g) → SiO*", "rev-vdW-DF2": -2.44, "r²SCAN+rVV10": -2.8, "optB88-vdW": -2.32, "RPBE": -1.97, "range": "0.83 eV, 35% of their mean size (0.48 eV without RPBE)", "signs": "agree"}, "formation_energy_eV": {"reaction": "H2O(g) + SiH4(g) → SiO* + 3 H2(g)", "rev-vdW-DF2": -1.14, "r²SCAN+rVV10": -1.05, "optB88-vdW": -1.09, "RPBE": -0.62, "range": "0.52 eV, 53% of their mean size (0.09 eV without RPBE)", "signs": "agree"}, "desorption": {"about": "Whole, by detailed balance with an ideal gas, assuming that every collision sticks with no barrier, on 15 sites a nm². It may react sooner. The adsorbate's atoms vibrate harmonically on a rigid slab, with imaginary modes and those under 50 cm⁻¹ raised to that, which understates the entropy of what is loosely bound.", "°C": [200, 300, 400], "rev-vdW-DF2_zero_point_change_on_adsorbing_eV": 0.04, "free_energy_of_adsorption_at_10_Pa_eV": {"rev-vdW-DF2": [-1.23, -0.98, -0.74], "r²SCAN+rVV10": [-1.58, -1.34, -1.09], "optB88-vdW": [-1.1, -0.86, -0.61], "RPBE": [-0.76, -0.51, -0.27]}, "log10_rate_constant_per_s": {"rev-vdW-DF2": [-9.0, -4.6, -1.5], "r²SCAN+rVV10": [-12.8, -7.7, -4.2], "optB88-vdW": [-7.7, -3.5, -0.6], "RPBE": [-4.0, -0.4, 2.0], "range": [8.8, 7.3, 6.2], "range_without_RPBE": [5.1, 4.2, 3.6]}}, "in_rev-vdW-DF2": {"bonded": "O to 1 Si; Si to 1 Mo and 4 Si", "bonds_to_the_slab_Å": {"O1–Si(s)": [1.67], "Si2–Si(s)": [2.64, 2.65, 2.65, 2.71], "Si2–Mo(s)": [3.11]}, "own_bonds_Å": {"O1–Si2": 1.74}, "bader_charge_e": -0.86, "bader_charges_e": {"O1": -1.63, "Si2": 0.77}, "work_function_eV": {"clean": 4.58, "with_it": 4.77}, "d_band_centre_of_the_bonded_atoms_when_clean_eV": -0.28, "largest_move_of_a_slab_atom_Å": 0.66, "wavenumbers_cm-1": "132 148 180 243 577 620", "poses_and_their_eV_above_it_on_the_structures_mesh": [["O to 1 Si; Si to 1 Mo and 4 Si", 0.0], ["O to 1 Si; Si to 1 Mo and 4 Si", 0.02], ["O to 1 Si; Si to 1 Mo and 2 Si", 0.09], ["O to 1 Si; Si to 3 Si", 0.27], ["O to 1 Si; Si to 1 Mo and 4 Si", 0.32]], "structure_Å": "O1 0.00 0.00 1.51; Si2 1.51 -0.69 0.97; Si(s) -0.78 0.24 0.05; Si(s) 1.88 -0.95 -1.70; Mo(s) 1.09 1.49 -1.20; Si(s) 3.43 0.57 -0.34; Si(s) 0.26 -2.53 -0.46"}, "doubts": ["Some of these results are doubtful; see the notes after them."], "notes_on_the_results": {"doubts": ["It moves distant atoms of the slab by up to 0.43 Å, so its energy may include a change of the face itself."]}, "run_times": ["a search for a fragment's poses with the learned potential PET-MAD (86 atoms): 186 s on 16 vCPUs (AMD EPYC).", "relaxations with a learned potential, and not DFT (86 atoms): 7 s on one shared H100.", "rev-vdW-DF2 relaxation of a slab, 6 runs (84 to 86 atoms): 23 to 94 s each on 16 vCPUs (AMD EPYC).", "rev-vdW-DF2 single point on a slab, with a search for lower electronic states, 4 runs (84 to 86 atoms): 14 to 226 s each on 16 vCPUs (AMD EPYC).", "r²SCAN+rVV10 single point on a slab, with a search for lower electronic states, 2 runs (84 to 86 atoms): 67 to 121 s each on 16 vCPUs (AMD EPYC).", "optB88-vdW single point on a slab, with a search for lower electronic states, 2 runs (84 to 86 atoms): 36 to 51 s each on 16 vCPUs (AMD EPYC, Intel Xeon).", "RPBE single point on a slab, with a search for lower electronic states, 2 runs (84 to 86 atoms): 15 to 31 s each on 16 vCPUs (AMD EPYC).", "rev-vdW-DF2 force constants of an adsorbate by finite differences in the DFT code (86 atoms): 155 s on 16 vCPUs (AMD EPYC)."]}